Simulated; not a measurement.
{"formula": "Sc3RuRh2", "space_group": "P4/mmm", "property": "electric field gradients and quadrupole couplings", "method": {"name": "r²SCAN", "program": "dft", "known_error": "In our tests on 74 crystals, 83 quadrupole couplings of various elements lay typically 10% from the measured ones, and within 25% four times in five, though small ones can be far off."}, "notes": ["The gradients are for atoms at rest. Vzz is the tensor's principal value of largest size. A coupling is the size of eQVzz/h, for the isotope's tabulated quadrupole moment Q (Stone, IAEA, INDC(NDS)-0833, 2021). A site's number counts its element's sites in the structure's order."], "caution": "Some of these results are doubtful; see the notes after them.", "values": {"sites": {"Sc1": {"Vzz_1e21_V_per_m2": 0.13, "asymmetry": 0.0, "Vzz_axis": "along c", "isotope": "45Sc", "quadrupole_coupling_size_MHz": 0.679, "highest_NQR_line_MHz": 0.145}, "Sc2": {"Vzz_1e21_V_per_m2": 0.05, "asymmetry": 0.0, "Vzz_axis": "along c", "isotope": "45Sc", "quadrupole_coupling_size_MHz": 0.256, "highest_NQR_line_MHz": 0.055}, "Ru": {"Vzz_1e21_V_per_m2": 2.7, "asymmetry": 0.0, "isotope": "101Ru", "quadrupole_coupling_size_MHz": 30.1, "highest_NQR_line_MHz": 9.02}, "Rh": {"Vzz_1e21_V_per_m2": -1.52, "asymmetry": 0.0}}}, "structure": {"cell": {"a": 3.205, "c": 9.596}, "sites": [["Sc", "1a", 0, 0, 0], ["Sc", "2g", 0, 0, 0.3376], ["Ru", "1d", 0.5, 0.5, 0.5], ["Rh", "2h", 0.5, 0.5, 0.165]], "relaxed_in": "r²SCAN", "starting_structure": "a calculated one from the Alexandria database"}, "ground_state": {"method": "r²SCAN", "program": "dft", "energy_above_hull_meV_per_atom": 1, "magnetic_order": "none"}, "notes_on_the_results": {"notes": ["At Sc2, a coarser mesh of k-points changes the gradient by 15%.", "At Ru and Rh, a coarser mesh of k-points may change the gradient by up to a quarter, or by 0.04 × 10²¹ V/m² where it is small."]}, "run_times": {"this_property": ["r²SCAN single point with electric field gradients (6 atoms, 3,888 k-points): 15 s on 16 vCPUs (AMD EPYC).", "r²SCAN single point with electric field gradients (6 atoms, 1,960 k-points): 18 s on 4 vCPUs (AMD EPYC).", "Together these used 5.2 vCPU-minutes."]}}